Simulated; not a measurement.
{"formula": "ThPS", "space_group": "P4/nmm", "property": "band gap", "method": {"name": "HSE06, without phonons or spin–orbit coupling, but for the values that name the coupling", "program": "dft", "known_error": "In our tests HSE06 closed several narrow gaps, of up to 0.3 eV, and an optical one of 0.75 eV. A zero can also be false where the real crystal has a lower symmetry."}, "notes": ["The calculation keeps the crystal's symmetry, so it could miss a gap that needs orbitals or charges to order, or atoms to pair.", "The remaining notes are on the crystal's structure and ground state.", "A real form can lie above another if it is made at high pressure or temperature. DFT can also misrank two forms, as r²SCAN puts rutile above anatase, and hcp Co above bcc."], "caution": "The crystal's structure or ground state is in some doubt; see the notes after the results.", "structure": {"origin_choice": 2, "cell": {"a": 3.972, "c": 8.223}, "sites": [["Th", "2c", 0.25, 0.25, 0.266], ["P", "2a", 0.75, 0.25, 0], ["S", "2c", 0.25, 0.25, 0.6316]], "relaxed_in": "r²SCAN", "starting_structure": "a calculated one from the Materials Project"}, "values": {"band_gap_eV": 0.0, "band_gap_with_spin_orbit_eV": 0.0}, "measured": ["Measured: band gap 0 eV (metallic, no gap)."], "ground_state": {"method": "r²SCAN", "program": "dft", "energy_above_hull_meV_per_atom": 30, "band_gap_eV": 0.0, "band_gap_with_spin_orbit_eV": 0.0, "magnetic_order": "none"}, "notes_on_the_results": {"notes": ["When HSE06 is made self-consistent with spin–orbit coupling, there is still no gap.", "The remaining notes are on the crystal's structure and ground state.", "Another structure of this formula, one built by analogy with a form of PaPS, in space group I4/mmm, lies 9 meV per atom below the crystal."]}, "run_times": {"this_property": ["HSE06 single point with band energies (6 atoms, 128 k-points, bands at 3 k-points): 44 s on 16 vCPUs (AMD EPYC).", "r²SCAN+SOC single point with band energies (6 atoms, 196 k-points, with a search for the band edges over many further k-points): 7 s on 16 vCPUs (AMD EPYC).", "HSE06+SOC single point with band energies (6 atoms, 128 k-points, bands at 1 k-point): 3.2 min on 16 vCPUs (AMD EPYC).", "Together these used 65 vCPU-minutes."]}}